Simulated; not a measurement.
{"formula": "Ac2ZnCoO6", "space_group": "R-3", "property": "Bader charges", "method": {"name": "r²SCAN+U (U = 2.3 eV on Co), with Bader's analysis of the density", "program": "our DFT code", "known_error": "In our tests on over 100 crystals, our DFT code's and VASP's mean charges of an element differed by 0.01 e in the median, and by about 0.3 e at most, in perchlorates, where our DFT code's match a calculation with all the electrons."}, "notes": ["A Bader charge is not an oxidation state: in a salt it's usually smaller, and in an alloy it also counts how the atoms share the space.", "Our own script averages the atoms' charges, and gives any maximum of the density on a bond between two like atoms of a non-metal or metalloid to those atoms.", "The values leave out spin–orbit coupling.", "The remaining notes are on the crystal's structure and ground state.", "In our tests on oxides, the gap in r²SCAN with a U missed measured ones by 0.5 eV on average, and was about as often too wide as too narrow.", "r²SCAN+U can choose the wrong magnetic order, or give one to a crystal that really has none."], "structure": {"cell": {"a": 5.56, "c": 13.559}, "sites": [["Zn", "3a", 0, 0, 0], ["Co", "3b", 0, 0, 0.5], ["Ac", "6c", 0, 0, 0.25], ["O", "18f", 0.0133, 0.4857, 0.247]], "relaxed_in": "r²SCAN+U (U = 2.3 eV on Co)", "starting_structure": "a guess, made by putting other elements into another crystal's structure, and relaxing or resizing it with learned potentials"}, "values": {"mean_charges_e": {"Zn": 1.41, "Co": 1.65, "Ac": 2.29, "O": -1.27}, "mean_basin_volumes_Å3": {"Zn": 7.7, "Co": 6.6, "Ac": 19.5, "O": 11.3}}, "ground_state": {"method": "r²SCAN+U", "program": "our DFT code", "energy_above_hull_meV_per_atom": 0, "magnetic_order": "antiferromagnetic"}, "run_times": {"this_property": ["Our DFT code, r²SCAN+U single point with Bader charges (20 atoms, 162 k-points, spin-polarised): 50 s on 16 vCPUs (AMD EPYC)."]}}